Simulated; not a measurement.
{"formula": "RbNaSiS3", "space_group": "P-1", "property": "refractive index and optical absorption", "method": {"name": "r²SCAN+rVV10 by independent particles, moved to HSE06's gap, without excitons, local fields, phonons or spin–orbit coupling", "program": "dft", "known_error": "In our tests on 54 crystals with direct gaps over 1.2 eV, it missed the refractive index measured below the gap by 3% on average, while Abbe numbers were about a quarter too high, and absorption near the edge was often only half the measured."}, "notes": ["Coordinates of k are in the reciprocal axes of the conventional cell.", "The remaining notes are on the crystal's structure and ground state.", "The gap in r²SCAN+rVV10 is typically 20 to 30% too narrow, by our tests."], "structure": {"cell": {"a": 6.681, "b": 7.021, "c": 7.487, "alpha": 79.95, "beta": 74.74, "gamma": 65.15}, "sites": [["Rb", "2i", 0.196, 0.4355, 0.1903], ["Na", "2i", 0.4326, 0.7908, 0.3885], ["Si", "2i", 0.1385, 0.9342, 0.8097], ["S", "2i", 0.1775, 0.1501, 0.592], ["S", "2i", 0.2207, 0.9824, 0.0615], ["S", "2i", 0.3013, 0.6206, 0.7483]], "relaxed_in": "r²SCAN+rVV10", "starting_structure": "a calculated one from the Open Quantum Materials Database"}, "values": {"refractive_index_at_long_wavelengths": 1.93, "electronic_permittivity": 3.74, "refractive_index_at_589_nm": 1.99, "refractive_index_at_589_nm_by_polarisation": {"at 12° from a": 1.92, "at 26° from b": 2.01, "at 30° from c": 2.03}, "birefringence_at_long_wavelengths": 0.099, "birefringence_at_589_nm": 0.113, "abbe_number": 25, "onset_of_direct_absorption_at_1_per_μm_eV": 4.37, "onset_above_band_gap_eV": 0.21, "onset_of_direct_absorption_at_10_per_μm_eV": 5.05, "direct_absorption_at_589_nm_per_μm": 0, "efficiency_of_an_ideal_solar_cell_0.5_μm_thick_by_direct_absorption_percent": 0.0}, "ground_state": {"method": "r²SCAN+rVV10", "program": "dft", "energy_above_hull_meV_per_atom": 10, "magnetic_order": "none"}, "notes_on_the_results": {"notes": ["Every transition is moved up by 0.72 eV, which makes the least direct gap 4.25 eV, as in HSE06. The band gap in HSE06 is 4.16 eV, and without phonons nothing is absorbed between the two.", "The transition across r²SCAN+rVV10's least direct gap, at a point near k = (0.2, −0.37, 0.04), is weak: its Kane energy 2|p|²/m is 0.04 eV, as a mean over polarisations. The first transition at that point whose mean Kane energy is 1 eV or more lies 1.28 eV higher.", "Some polarisation reaches 1 per μm at 4.33 eV, and at 4.58 eV all of them do, a spread of 0.26 eV. The first polarisation lies nearly perpendicular to the ab plane and the last at 22° from a, 72° apart.", "Up to 11 eV, the mean ε₂, smoothed by 0.1 eV, has a peak of 8.1 at 8.8 eV.", "The onsets share the error of HSE06's gap. In our tests on crystals other than halides to which it gave 4 to 6 eV, HSE06 missed 14 measured band gaps by 0.4 eV on average, nearly always too narrow, and 28 edges of absorption by as much, either way."]}, "run_times": {"this_property": ["HSE06 single point with band energies (12 atoms, 3×3×3 k-mesh, bands at 11 k-points): 17 s on 16 vCPUs (Intel Xeon).", "r²SCAN+rVV10 single point with independent-particle optics (12 atoms, 60 k-points, 96 bands, k·p interpolation between the k-points): 14 s on 16 vCPUs (AMD EPYC).", "r²SCAN+rVV10 single point with independent-particle optics (12 atoms, 60 k-points, 1 k-point for the optics, 29 empty bands): 26 s on 16 vCPUs (Intel Xeon).", "Together these used 15 vCPU-minutes."]}}